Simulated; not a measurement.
{"formula": "Ba3Pt3Zn2", "space_group": "Cmcm", "property": "plasma frequency and Fermi velocity", "method": {"name": "r²SCAN", "program": "The DFT code and BoltzTraP2 26.3.1", "known_error": "In our tests on 28 metals, its plasma frequencies missed the measured ones by 13% in the median and were mostly too high, most of all in the magnets Fe and FeSn, at 1.7 and 2.6 times the measured."}, "notes": ["BoltzTraP2 interpolated the bands from 612 irreducible k-points. The sums over the Fermi surface are at 300 K, without spin–orbit coupling. The plasma frequency is Drude's, unscreened. All electrons are taken to have one mean free path λ, which isn't calculated. Correlations that make electrons heavier are left out."], "structure": {"cell": {"a": 4.51, "b": 11.849, "c": 16.288}, "sites": [["Ba", "4c", 0, 0.0739, 0.25], ["Ba", "8f", 0, 0.3642, 0.0954], ["Pt", "4c", 0, 0.7639, 0.25], ["Pt", "8f", 0, 0.0884, 0.0543], ["Zn", "8f", 0, 0.3449, 0.6117]], "relaxed_in": "r²SCAN", "starting_structure": "a calculated one from the Alexandria database"}, "values": {"plasma_frequency_eV": 2.37, "rms_fermi_velocity_1e5_m_per_s": 3.7, "resistivity_times_mean_free_path_1e-16_ohm_m2": 34.5, "lowest_plasma_frequency_eV": 2.12, "highest_plasma_frequency_eV": 2.53, "resistivity_times_mean_free_path_along_best_axis_1e-16_ohm_m2": 31.7, "resistivity_times_mean_free_path_along_worst_axis_1e-16_ohm_m2": 38.4}, "ground_state": {"method": "r²SCAN", "program": "dft", "energy_above_hull_meV_per_atom": 54, "magnetic_order": "none"}, "notes_on_the_results": {"notes": ["The plasma frequency is 2.53 eV along c, 2.46 along a and 2.12 along b, with a root mean square of 2.37. On their own k-mesh, these sums have 0.43 states per eV and atom at the Fermi level.", "The resistivity times λ is 31.7 × 10⁻¹⁶ Ω m² along c, 33.9 along a and 38.4 along b, with a harmonic mean of 34.5."]}, "run_times": {"this_property": ["r²SCAN single point with band energies, 7 runs (16 atoms, 120 k-points): from 20 s (bands at 42 k-points) to 1.9 min (bands at 612 k-points) on 16 vCPUs (Intel Xeon), summing to 8.3 min.", "BoltzTraP2, band interpolation and Boltzmann transport, 4 runs (16 atoms, 6 bands): from 3 s (42 irreducible k-points) to 4 s (238 irreducible k-points) on 4 vCPUs (AMD EPYC), summing to 13 s.", "Together these used 2.2 vCPU-hours."]}}